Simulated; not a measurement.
{"property": "core-level binding energies and their shifts (XPS)", "surface": "bare Pt(111)", "species": "H (hydrogen atom), adsorbed whole. It is bonded to 3 Pt of the surface, in a hollow with no atom of the next layer beneath it.", "structure_from": "r²SCAN+rVV10 in our DFT code relaxed it, after a search with a learned potential. It's the lowest structure found in which the adsorbate stays whole, and its reactions, which may lead lower, weren't searched for. In that functional it lies at -2.92 eV from the clean slab and the free adsorbate.", "series": ["Core levels after adsorption of single atoms on bare Pt(111), changing the element", "Core levels after adsorption of H on the close-packed faces of bare metals, changing the metal"], "slab": "The slab was cut from the bulk crystal, with 4 atomic layers. The lowest 2 are held at the bulk's places. Here its cell has 64 Pt and H in all, on 1.07 nm², which makes 0.94 of the added species per nm².", "definition": "A binding energy is the energy that takes one electron out of that atom's core shell, with the other electrons relaxed and the nuclei held, as in the main line of an X-ray photoelectron spectrum (XPS). It counts from the Fermi level. For a shift from a gas, the clean face's work function is added. A shift is this line less the other, so that a positive one is a higher binding energy. Its initial-state part is the change in the depth of the shell's Kohn–Sham level without a hole, and its final-state part is the rest, which is negative where the hole is better screened. Satellites, multiplets and vibrations are left out.", "method": "Plane-wave PAW DFT in VASP 6.6.1, in r²SCAN, RPBE and PBEsol, all on that one structure, with a cutoff of 450 eV, real-space projectors, Gaussian smearing of 0.15 eV, a Γ-centred 3×3 mesh, and the Coulomb kernel cut off across the vacuum. The PAW files are Pt and H. Each energy is the difference of two self-consistent total energies, with and without the hole (ΔSCF). The hole is spherical and has no spin, and the rest of the core is frozen. The runs have no spin. The electron goes to the Fermi level. Our own classical correction, for a charge and its mirror image with the calculated dipole, takes out the repulsion of the hole's periodic images. Charges are Bader's, from critic2, and count the hole's own. They're only a rough guide to a shift, since a hole makes its atom's basin swell, and the border between two atoms of one element moves easily. So a species' gain of Bader electrons overstates what the hole draws from the slab, most of all where its atom is bonded to the surface. A bond here is a distance within about 0.4 Å of the sum of two covalent radii.", "scale": "The calculation gives only differences, so each functional is made to match one measured line of each element, which no shift depends on: Pt 4f7/2 at 71.07 eV from the Fermi level in platinum (as given by NIST Technical Note 1289).", "known_errors": "Our lab check was on faces of metals, clean and with atoms or small molecules. r²SCAN missed 19 measured shifts of the substrate's own top atoms by 0.07 eV on average, or 20% of their mean size (RPBE by 0.06 eV and PBEsol by 0.06 eV), and by 0.1 at most, and had the right sign in 15 of the 15 of 0.2 eV or more. It missed 34 binding energies by 0.20 eV on average, or 0.05% (RPBE by 0.26 eV and PBEsol by 0.27 eV), and by 0.7 at most. In a change of those from one species or surface to another it missed by 0.29 eV, or 23% of the changes' mean size. That met our own marks. On the molecules by which we chose the PAW files, r²SCAN's shifts differed on average from those of all-electron PySCF, whose whole core relaxes, by 0.03 eV for Pt (2%; 3 molecules; 0.05 eV in the final-state part alone). In tests on Al, Cu or Ru, a line moved by 0.02 eV on average and 0.07 at most with the holes twice as far apart, at the same coverage (6 holes, in PBEsol); by 0.01 eV on average and 0.02 at most with a finer k-mesh (6 holes, in PBEsol); by 0.04 eV on average and 0.14 at most with a cutoff of 600 eV and exact projectors (6 holes, in r²SCAN). At the top of a tall species the holes' distance moved one by 0.11 eV. No thicker slab of a metal was tested. No shift of a surface species from a free molecule was checked against measurements, and such a one also has the error of the face's vacuum level. The lines are for this coverage, and include the field of the species in the other cells. In three PBEsol tests outside metals, a quarter of the coverage moved a line by 0.14 to 0.37 eV, or 14 to 27% of the species' change to the vacuum level. A line also depends on its structure: bonds 0.02 Å shorter moved one molecule's Hf 4f by 0.22 eV.", "substrate": {"about": "Its own lines are of a hole in a supercell of 64 atoms of the bulk crystal, at the slab's calculated lattice. The scales' crystals have lattices of their own, so even a pure metal's line can differ a little from the one that sets its scale.", "binding_energy_eV": {"Pt 4f7/2": {"r²SCAN": 71.06, "RPBE": 71.06, "PBEsol": 71.06}}, "clean_face's_work_function_eV": {"r²SCAN": 5.79, "RPBE": 5.53, "PBEsol": 5.84}, "work_function_with_the_species_in_r²SCAN_eV": 5.76}, "lines": [{"line": "Pt 4f7/2", "atom": "Pt1", "which_is": "surface Pt bonded to H and 9 Pt", "atoms_like_it_with_itself": 3, "bond_lengths_ang": {"H": [1.85], "Pt": "2.74 to 2.85"}, "height_over_the_clean_face's_outermost_heavy_atom_ang": 0.0, "binding_energy_eV": {"r²SCAN": 70.85, "RPBE": 70.83, "PBEsol": 70.82}, "shifts": [{"from": "the substrate's own line", "eV": {"r²SCAN": -0.21, "RPBE": -0.24, "PBEsol": -0.24}, "initial-state_part_in_r²SCAN_eV": -0.42, "final-state_part_in_r²SCAN_eV": 0.21}], "in_r²SCAN": {"bader_charge_without_and_with_the_hole_e": [-0.03, 0.03], "correction_for_the_hole's_images_already_included_eV": 0.0}}], "agreement_of_the_functionals": {"shifts_whose_sign_they_agree_on": 1, "shifts_whose_sign_they_disagree_on": 0, "their_mean_span": "0.03 eV, or 15% of the shifts' mean size"}, "clean_face's_top_atoms'_binding_energies_in_r²SCAN_eV": ["Pt bonded to 9 Pt, 0.0 Å deep: 70.72", "Pt bonded to 12 Pt, 2.3 Å deep: 71.01"], "structure": {"about": "In Å, with z along the outward normal. The atoms with lines are numbered, and the rest of the species and the slab's nearest atoms follow.", "cell_ang": [[11.102, 0.0, 0.0], [-5.551, 9.615, 0.0], [0.0, 0.0, 18.0]], "atoms": ["Pt1 0.00 0.00 0.00", "H 0.00 1.65 0.85", "Pt -1.39 -2.37 -0.05", "Pt 1.39 -2.37 -0.05", "Pt 0.00 -1.55 -2.32", "Pt 2.80 0.03 -0.05", "Pt -2.80 0.03 -0.05", "Pt 1.38 0.85 -2.31", "Pt -1.39 0.85 -2.31", "Pt 1.43 2.47 0.00", "Pt -1.43 2.47 0.00"]}, "run_times": ["the ground state of a slab in VASP, in PBEsol and then RPBE and then r²SCAN (65 atoms): 1,676 s on 16 vCPUs (Intel Xeon).", "a core hole of a slab in VASP, in PBEsol and then RPBE and then r²SCAN (65 atoms): 1,897 s on 16 vCPUs (AMD EPYC)."]}